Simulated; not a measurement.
{"formula": "Cs3NbF7", "space_group": "Cm", "property": "band gap", "method": {"name": "HSE06, without phonons or spin–orbit coupling", "program": "dft", "known_error": "In our one test on a magnet of a 4d or 5d metal HSE06's gap was about 2 eV wider than the measured one, and in 44 magnetic insulators of 3d metals it missed by 0.7 eV on average."}, "notes": ["The least direct gap is taken within one spin.", "An atomic sphere holds only a third to three quarters of a 4d or 5d ion's spin.", "Coordinates of k are in the reciprocal axes of the conventional cell.", "The remaining notes are on the crystal's structure and ground state.", "r²SCAN can choose the wrong magnetic order, or give one to a crystal that really has none."], "caution": "The crystal's structure or ground state is in some doubt; see the notes after the results.", "structure": {"cell": {"a": 9.135, "b": 8.948, "c": 7.25, "beta": 123.81}, "sites": [["Cs", "2a", 0, 0, 0], ["Cs", "4b", 0.0054, 0.2615, 0.4962], ["Nb", "2a", 0.4594, 0, 0.9631], ["F", "2a", 0.186, 0, 0.7612], ["F", "2a", 0.3703, 0, 0.1662], ["F", "2a", 0.618, 0, 0.8471], ["F", "4b", 0.1341, 0.3489, 0.1885], ["F", "4b", 0.3879, 0.201, 0.7953]], "relaxed_in": "r²SCAN", "starting_structure": "a calculated one from the Alexandria database"}, "values": {"band_gap_eV": 2.18, "gap_type": "indirect, but nearly direct", "valence_top_at": "zone-boundary point k = (0.5, 0.5, −0.5)", "conduction_bottom_at": "zone-boundary point k = (0, 1, 0)", "least_direct_gap_eV": 2.2, "least_direct_gap_at": "zone-boundary point k = (0.5, 0.5, −0.5)", "sizes_of_the_largest_moments_within_atomic_spheres_μB": {"Nb": 0.52}}, "ground_state": {"method": "r²SCAN", "program": "dft", "energy_above_hull_meV_per_atom": 27, "band_gap_eV": 0.61, "magnetic_order": "ferromagnetic", "kind_of_order_is_decided_in_this_method": false}, "notes_on_the_results": {"notes": ["Both edges belong to the majority spin.", "The remaining notes are on the crystal's structure and ground state.", "The magnetic order is undecided, since the lowest states are too close to rank with confidence."]}, "run_times": {"this_property": ["HSE06 single point with band energies (11 atoms, 32 k-points, bands at 3 k-points, spin-polarised): 51 s on 16 vCPUs (Intel Xeon)."]}}